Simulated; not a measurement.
{"fragment": "Rh(acac)(CO)2", "formula": "RhC7H7O4", "covered_by": "CH3*, 10 in the cell, or 6.4 a nm²", "abbreviations": {"acac": "acetylacetonate, C5H7O2"}, "face": "Rh(111)", "about": "Part of a network of reactions for the thermal atomic layer deposition of Rh on itself. The slab was cut from the crystal at rev-vdW-DF2's lattice (a = 3.811 Å), and is 6.6 Å thick, with its lowest 50% of atoms held. In rev-vdW-DF2's tests of this slab with Cl, CO and an adatom, a finer k-mesh than the energies' moved an energy of adsorption by up to 0.01 eV (0.6%), a wider cell (where the site was the same) by 0.04 eV (2.1%), and more held layers by 0.06 eV (3.0%), where the percentages are of those energies' mean size. The clean slab has no moment in rev-vdW-DF2, but r²SCAN+rVV10 has a magnetic state that is 3 meV an atom lower, which isn't used.", "method": "Plane-wave PAW DFT in our DFT code. rev-vdW-DF2 made the structures and vibrations, from starts that learned potentials proposed, and r²SCAN+rVV10, optB88-vdW and RPBE are single points on those structures. optB88-vdW is close kin to rev-vdW-DF2, so their agreement shows little. RPBE has no dispersion, so it binds large fragments too weakly, to the slab and to each other. A star marks what is adsorbed. Energies are electronic, with no zero-point energy unless they say so. PET-MAD ran with D3 dispersion. The slab is Rh100, with its lowest 50 atoms held, in a cell of 1.57 nm² by 25 Å, with a dipole correction. Its k-mesh is 2×2 shifted for structures and 3×3 for energies, which are extrapolated from a Gaussian smearing of 0.2 eV. Each energy had a search for lower electronic states. rev-vdW-DF2's also tested for a magnet, and the other methods have spin only where it found one. In a bond or a structure the slab's atoms are marked (s) and the layer's (l), and z is from the slab's highest atom under the layer alone. Atoms count as bonded within 1.22 times the sum of their covalent radii plus 0.1 Å, and hollows of different stacking aren't told apart. Wavenumbers are with the slab held still, so by the reduced mass the stretch of a bond to one of its atoms is too low, by up to about half where that atom is much the lighter. The layer is held still too, so the stretch of a heavy atom's bond to one of its light atoms can be several times too low. The layer's copies are spectators, and whatever the equation names is added to them. Every structure has that same count, which stay whole on the slab but are arranged anew, and its energy is taken against the layer alone, as its own search arranged it, which needn't be the lowest way. What is added can squeeze the spectators into the rest of a small cell, which can cost more than on a wide face at this coverage. Only a metal atom that is added, bare or in a complex, may bond to spectators, and not if one of its ligands is their like. Any other bond to one counts as another species, and so as another step. Whether such a layer would form, or last at a process's temperature, isn't tested here.", "the_layer_alone_in_rev-vdW-DF2": {"copies_by_their_bonds": {"C to 1 Rh": 5, "C to 3 Rh": 5}}, "known_errors": ["Against 9 binding energies of H, O and small molecules on Ru, Rh and Ir, derived from measurements, the mean absolute error was 0.33 eV (29% of the mean size) in rev-vdW-DF2, 0.49 (43%) in r²SCAN+rVV10, 0.33 (29%) in optB88-vdW and 0.29 (25%) in RPBE. In rev-vdW-DF2, all of them were too strong. RPBE's error is mostly that of NH₃ and two alkanes, which it binds too weakly or not at all. In rev-vdW-DF2, 7 differences between them of over 0.2 eV (0.61 on average) were 25% off, and 100% had the right sign. So rev-vdW-DF2 missed our pass mark (0.2 eV and 25%, with differences under 50% off and 85% right in sign). Trends between faces are barely tested. No measured case had a halogen, a precursor or a large ligand, or was on Mo or a compound.", "In all 26 whole reactions that were checked against tabulated enthalpies (of metal halides, carbonyls and RuO₄), all four methods put the way from the gaseous precursor to the film too far uphill, by a mean 1.6 to 1.9 eV a molecule (47% to 57% of the mean size). Their spread doesn't show this error, and how it's shared among the steps is unknown.", "That check is of clean faces. Among spectators only two values were checked, water's binding among O on Ru and CO's barrier to burning among O on Rh (with 0.44 of a layer, against the measured 0.5), and the mean absolute error was 0.18 eV (20% of the mean size) in rev-vdW-DF2, 0.33 (37%) in r²SCAN+rVV10, 0.18 (21%) in optB88-vdW and 0.27 (30%) in RPBE. These are too few for a pass.", "A lower arrangement may exist. A fragment that is no step's reactant has seldom had such a start.", "Of 161 random states and tops on covered faces, a search twice as long from another seed found one lower by over 0.1 eV for 29 (18%), by 1.12 eV at most, and only a higher one for 25. It found one for 1 of the 2 that had none.", "In 14 random cases with no spin in the narrower cells, VASP's r²SCAN+rVV10 gave the saddles' heights over their two ends within 0.008 eV of this program's on average (1.0% of their mean size), and 0.04 eV at worst."], "search": "The learned potential PET-MAD relaxed 56 starts, and then 48 changes to the lowest. The starts brought the free molecule down onto the layer or into a hole in it, or took its poses from the clean face, so a lower form may lie behind a barrier. Another learned potential relaxed the lowest again. DFT relaxed 5 of the proposed structures.", "reaction": "Rh(acac)(CO)2(g) → Rh(acac)(CO)2*", "its_energy_eV": {"covered": {"rev-vdW-DF2": -2.52, "r²SCAN+rVV10": -2.9, "optB88-vdW": -2.8, "RPBE": -0.24, "range": "2.66 eV, 126% of their mean size (0.38 eV without RPBE)", "signs": "agree"}, "clean": {"rev-vdW-DF2": -3.27, "r²SCAN+rVV10": -3.95, "optB88-vdW": -3.27, "RPBE": -0.67}}, "rise_from_the_clean_face_eV": {"rev-vdW-DF2": 0.76, "r²SCAN+rVV10": 1.05, "optB88-vdW": 0.47, "RPBE": 0.44, "range": "0.61 eV, 90% of their mean size (0.58 eV without RPBE)", "signs": "agree"}, "in_rev-vdW-DF2": {"bonded": "Rh to 3 Rh; C to 1 Rh (×2)", "bonded_on_the_clean_face": "Rh to 3 Rh; C to 1 Rh (×4); O to 1 Rh", "bonds_to_the_slab_Å": {"Rh1–Rh(s)": [2.7, 2.71, 2.71], "C16–Rh(s)": [1.92], "C18–Rh(s)": [1.93]}, "own_bonds_Å": {"C2–C6": 1.51, "Rh1–O7": 2.07, "C6–O7": 1.28, "C6–C8": 1.4, "C8–C10": 1.4, "C10–C11": 1.51, "Rh1–O15": 2.07, "C10–O15": 1.28, "Rh1–C16": 2.04, "C16–O17": 1.19, "Rh1–C18": 2.02, "C18–O19": 1.19}, "bader_charge_e": -0.45, "bader_charges_e": {"Rh1": 0.63, "C2": 0.02, "C6": 0.75, "O7": -1.08, "C8": -0.05, "C10": 0.75, "C11": 0.02, "O15": -1.08, "C16": 0.82, "O17": -1.11, "C18": 0.82, "O19": -1.11}, "work_function_eV": {"the_layer_alone": 4.37, "with_it": 4.26}, "wavenumbers_cm-1": "34 50 59 72 84 87 95 99 114 145 166 169 186 211 230 243 251 268 370 403 410 422 426 468 473 516 535 581 645 662 773 927 931 1001 1008 1013 1015 1184 1253 1342 1344 1374 1414 1418 1425 1438 1511 1532 1763 1777 2944 2948 3006 3008 3052 3052 3113", "to_the_nearest_spectators_Å": ["O7–H(l) 2.20", "O15–H(l) 2.25", "O19–H(l) 2.43"], "structure_Å": "Rh1 0.00 0.00 2.18; C2 -3.04 -0.89 5.18; H3 -2.77 -1.96 5.24; H4 -3.25 -0.50 6.18; H5 -3.97 -0.83 4.58; C6 -1.95 -0.13 4.48; O7 -1.53 -0.68 3.40; C8 -1.50 1.09 5.01; H9 -1.94 1.41 5.95; C10 -0.55 1.94 4.42; C11 -0.21 3.25 5.09; H12 -0.59 4.08 4.47; H13 0.88 3.36 5.15; H14 -0.65 3.33 6.09; O15 0.07 1.73 3.32; C16 0.34 -2.00 1.93; O17 0.58 -2.78 2.78; C18 1.96 0.40 1.90; O19 2.80 0.36 2.73; Rh(s) 0.10 -1.68 0.05; Rh(s) -1.23 0.71 -0.13; Rh(s) 1.50 0.71 0.05; H(l) -3.07 -1.32 1.97; H(l) 0.09 3.52 1.97; H(l) 3.21 -1.93 2.02"}, "run_times": ["a search for a fragment's layers with the learned potential PET-MAD (200 atoms): 8,396 s on 16 vCPUs (Intel Xeon).", "anneals by molecular dynamics, and relaxations with a learned potential, and not DFT (140 atoms): 121 s on one shared H100.", "relaxations with a learned potential, and not DFT, 2 runs (140 to 159 atoms): 2 to 3 s each on one shared H100.", "rev-vdW-DF2 relaxation of a slab in our DFT code, 9 runs (140 to 159 atoms): 254 to 3,071 s each on 16 vCPUs (AMD EPYC, Intel Xeon).", "rev-vdW-DF2 single point on a slab in our DFT code, with a search for lower electronic states, 5 runs (140 to 159 atoms): 64 to 1,989 s each on 16 vCPUs (AMD EPYC, Intel Xeon).", "a search for a fragment's poses with the learned potential PET-MAD (119 atoms): 940 s on 16 vCPUs (AMD EPYC).", "a search for a fragment's poses among spectators with the learned potential PET-MAD (159 atoms): 2,732 s on 16 vCPUs (Intel Xeon).", "r²SCAN+rVV10 single point on a slab in our DFT code, with a search for lower electronic states, 4 runs (140 to 159 atoms): 571 to 819 s each on 16 vCPUs (AMD EPYC, Intel Xeon).", "optB88-vdW single point on a slab in our DFT code, with a search for lower electronic states, 4 runs (140 to 159 atoms): 125 to 334 s each on 16 vCPUs (AMD EPYC, Intel Xeon).", "RPBE single point on a slab in our DFT code, with a search for lower electronic states, 4 runs (140 to 159 atoms): 153 to 363 s each on 16 vCPUs (AMD EPYC, Intel Xeon).", "rev-vdW-DF2 force constants of an adsorbate by finite differences in our DFT code, 4 runs (159 atoms): 1,009 to 4,536 s each on 16 vCPUs (AMD EPYC, Intel Xeon).", "rev-vdW-DF2 relaxation with a molecule's height held in our DFT code, with the learned potential PET-MAD choosing the steps, 2 runs (159 atoms): 736 to 770 s each on 16 vCPUs (AMD EPYC, Intel Xeon).", "a run of our DFT code that needed more memory, 2 runs (140 to 159 atoms): 433 to 571 s each on 16 vCPUs (AMD EPYC).", "rev-vdW-DF2 single point on a slab in our DFT code, with a search for lower electronic states, 2 runs (140 to 159 atoms): 497 to 820 s each on 32 vCPUs (AMD EPYC, Intel Xeon)."]}